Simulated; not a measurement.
{"formula": "Ca3Ag4Ga4", "space_group": "Immm", "property": "optical response and colour of a metal", "method": {"name": "r²SCAN", "program": "dft", "known_error": "In our tests on 21 metals, its reflectance near 633 nm missed the measured one by 4 percentage points in the median, but by 19 to 28 in copper, TiN and AuAl₂, and in an earlier test by 38 in VN."}, "notes": ["The spectrum is that of independent particles, without local fields or spin–orbit coupling. The free electrons' damping isn't calculated, but taken as 0.1 eV. The transitions between bands are smeared by 0.1 eV, and their lifetimes, which would smooth peaks and dips, are left out.", "A reflectance is a flat surface's at normal incidence, and the colour is that of its mirror reflection in daylight. They and ε are means over polarisations. The film is free-standing and has that mean ε, and the sunlight is AM1.5G. The sphere is far smaller than the wavelength, and a value for a range is a mean over photon energy.", "r²SCAN puts the filled d bands of Ag too high, so any transitions from them begin too low, in a true metal by some tenths of an eV.", "The lowest plasmon is taken as the first energy at which ε₁ rises through zero with an ε₂ under 2, or under 5 if that zero is sharp. The strongest peak of energy loss can lie far higher. Over 8 eV ε₁ often grazes zero, so the plasmon can be many eV wide, and another zero could have counted. Its energy hasn't been tested against measurement."], "values": {"unscreened_plasma_energy_of_free_electrons_eV": 5.2, "least_unscreened_plasma_energy_over_polarisations_eV": 4.51, "polarisation_of_plasmon_and_onset": "along a", "lowest_plasmon_eV": 11.37, "interband_onset_eV": null, "reflectance_percent": {"450 nm": 59, "550 nm": 64, "633 nm": 70, "650 nm": 70}, "permittivity_at_633_nm": {"ε1": -11, "ε2": 9.6}, "interband_ε2": {"0.5 eV": 93, "0.75 eV": 49, "1 eV": 27, "1.25 eV": 18, "1.5 eV": 13, "2 eV": 8.8, "3 eV": 5.0, "5 eV": 5.3}, "plasmonic_quality_−ε1/ε2_at_633_nm": 1.1, "colour_CIELAB": {"L*": 84, "a*": 2, "b*": 6, "C*": 6}, "sunlight_absorbed_by_an_opaque_piece_percent": 29, "daylight_through_a_10_nm_film_percent": 42, "width_of_hyperbolic_range_eV": 0.0, "absorption_of_a_small_sphere_in_water_um2_per_um3": {"400 to 700 nm": 35, "700 to 1350 nm": 4.7}, "mean_interband_ε2_from_800_to_2500_nm": 35}, "structure": {"cell": {"a": 3.804, "b": 4.563, "c": 27.169}, "sites": [["Ca", "2a", 0, 0, 0], ["Ca", "4j", 0.5, 0, 0.3563], ["Ag", "4i", 0, 0, 0.258], ["Ag", "4j", 0.5, 0, 0.0941], ["Ga", "4i", 0, 0, 0.4532], ["Ga", "4j", 0.5, 0, 0.1898]], "relaxed_in": "r²SCAN", "starting_structure": "a calculated one from the Alexandria database"}, "ground_state": {"method": "r²SCAN", "program": "dft", "energy_above_hull_meV_per_atom": 53, "magnetic_order": "none"}, "notes_on_the_results": {"notes": ["The free electrons' plasma energy is 5.20 eV (5.9 along a, 5.2 along b and 4.5 along c). The plasmon is given for light polarised along a, where the crystal conducts best. With the transitions between bands, the lowest plasmon lies at 11.37 eV, where that polarisation's ε₁ rises through zero and ε₂, with the free electrons' part, is 0.92.", "Up to 8 eV, the mean ε₂ of the transitions between bands has a local peak of 6.7 at 4.5 eV. For light polarised along a, the ε₂ of the transitions between bands is already over 1 at 0.3 eV, the lowest energy that is looked at, so no onset is given. A clear window, in which it stays under 1 just above the plasmon, is looked for only where the plasmon lies under 5 eV.", "At 633 nm, by axis, ε is −8.6 + 7.4i along a, −7.3 + 13i along b and −17 + 9.0i along c. Depending on the polarisation, it reflects 68% along a, 61% along b and 81% along c, a contrast of 20 points.", "Between 0.5 and 5 eV, a small sphere of it in water absorbs with its most prominent peak at 2.98 eV, where its cross-section for each volume is 71 μm² per μm³ and ε is −2.8 + 2.8i for the polarisation that absorbs most. The sphere's plasmon needs ε₁ near −3.5 and a small ε₂.", "From 3.21 eV to 4.36 eV, ε₁ is negative for one polarisation and positive for another. But to count as hyperbolic it has to be larger in size than ε₂ in both, and no such range is 0.05 eV wide. Within that stretch it comes nearest at 3.69 eV, where ε is −1.2 + 4.3i along a, 1.4 + 5.1i along b and −0.71 + 7.4i along c.", "The remaining notes are on the crystal's structure and ground state.", "The crystal's relaxation began in space group C2/m with 11 atoms in the primitive cell, and ended within 0.03 Å of the higher symmetry of space group Immm."]}, "run_times": {"this_property": ["r²SCAN single point with independent-particle optics (11 atoms, 288 k-points, 165 bands, k·p interpolation between the k-points): 2.1 min on 16 vCPUs (Intel Xeon)."]}}